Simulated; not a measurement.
{"formula": "Ni5CuGa4", "space_group": "P4/mmm", "property": "plasma frequency and Fermi velocity", "method": {"name": "r²SCAN", "program": "The DFT code and BoltzTraP2 26.3.1", "known_error": "In our tests on 28 metals, its plasma frequencies missed the measured ones by 13% in the median and were mostly too high, most of all in the magnets Fe and FeSn, at 1.7 and 2.6 times the measured."}, "notes": ["BoltzTraP2 interpolated the bands from 432 irreducible k-points. The sums over the Fermi surface are at 300 K, without spin–orbit coupling. The plasma frequency is Drude's, unscreened. All electrons are taken to have one mean free path λ, which isn't calculated. Correlations that make electrons heavier are left out."], "structure": {"cell": {"a": 2.897, "c": 13.941}, "sites": [["Ni", "1a", 0, 0, 0], ["Ni", "2g", 0, 0, 0.2044], ["Ni", "2g", 0, 0, 0.4018], ["Cu", "1d", 0.5, 0.5, 0.5], ["Ga", "2h", 0.5, 0.5, 0.1021], ["Ga", "2h", 0.5, 0.5, 0.3075]], "relaxed_in": "r²SCAN", "starting_structure": "a calculated one from the Alexandria database"}, "values": {"plasma_frequency_eV": 5.87, "rms_fermi_velocity_1e5_m_per_s": 6.12, "resistivity_times_mean_free_path_1e-16_ohm_m2": 9.1, "lowest_plasma_frequency_eV": 4.86, "highest_plasma_frequency_eV": 6.32, "resistivity_times_mean_free_path_along_best_axis_1e-16_ohm_m2": 7.78, "resistivity_times_mean_free_path_along_worst_axis_1e-16_ohm_m2": 13.8}, "ground_state": {"method": "r²SCAN", "program": "dft", "energy_above_hull_meV_per_atom": 49, "magnetic_order": "none"}, "notes_on_the_results": {"notes": ["The plasma frequency is 6.32 eV in the ab plane and 4.86 along c, with a root mean square of 5.87. On their own k-mesh, these sums have 0.41 states per eV and atom at the Fermi level.", "The resistivity times λ is 7.78 × 10⁻¹⁶ Ω m² in the ab plane and 13.8 along c, with a harmonic mean of 9.10."]}, "run_times": {"this_property": ["r²SCAN single point with band energies (10 atoms, 392 k-points, bands at 84 k-points): 28 s on 4 vCPUs (Intel Xeon).", "r²SCAN single point with band energies, 4 runs (10 atoms, 392 k-points): from 11 s (bands at 180 k-points) to 36 s (bands at 432 k-points) on 16 vCPUs (Intel Xeon), summing to 96 s.", "BoltzTraP2, band interpolation and Boltzmann transport, 3 runs (10 atoms, 8 bands): from 10 s (84 irreducible k-points) to 11 s (432 irreducible k-points) on 4 vCPUs (Intel Xeon), summing to 32 s.", "Together these used 30 vCPU-minutes."]}}